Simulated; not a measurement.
{"property": "adsorption energy", "adsorbate": "EtI", "adsorbate_name": "iodoethane", "adsorbate_formula": "C2H5I", "surface": "amorphous SiO₂ with 4.1 OH per nm²", "series": ["Adsorption of ethyl compounds, EtX, on amorphous SiO₂ with 4.1 OH per nm², changing the head group X", "Adsorption of EtI on hydroxylated amorphous oxides, changing the oxide", "Adsorption of EtI on the metals, nitrides and oxides that meet in selective deposition, changing the surface", "Adsorption of EtI on amorphous SiO₂, changing how the surface is ended"], "definition": "The energy of the slab with one adsorbate, less those of the relaxed clean slab and the free adsorbate, so that a negative one means binding. It has no zero-point, thermal or spin–orbit term.", "method": "Plane-wave PAW DFT, with a dipole correction and Gaussian smearing of 0.01 eV, extrapolated to none. r²SCAN+rVV10 relaxed the slabs at a cutoff of 570 eV with the Γ point. rev-vdW-DF2, RPBE-D3, HSE06-D3 and ωB97M-V are self-consistent single points on those structures, at 510 eV (570 for ωB97M-V). D3 is the dftd3 library's, with zero damping for RPBE and Becke–Johnson damping for HSE06. The free adsorbate is in a box, at Γ. The DFT code's cutoffs are the middle of a smooth edge, and its single points have its search for lower electronic states. The slab's runs have no spin, and that with the adsorbate was tested for a magnetic state.", "slab": "The slab was cut from a glass that the learned potential PET-MAD-S 1.6 quenched from the melt, and that r²SCAN+rVV10 relaxed to zero stress. Its lower part is held, and the cut bonds there are capped with H or OH. That potential chose which silanols to condense, and annealed the top, and r²SCAN+rVV10 then chose among several forms. Its cell has 60 O, 29 Si and 12 H, and one adsorbate on one side, which is 0.69 per nm².", "search": "The learned potential PET-MAD with D3 proposed poses from 80 starts and 48 further moves. DFT took a few steps in 10 trials, and went on to relax 5. The search was for the whole molecule, and didn't look for its reactions, whose products may lie much lower. Starts were put in contact, so a barrier may lie between the gas and a structure here.", "known_errors": "Against 14 measured energies of small molecules on hydroxylated silica, r²SCAN+rVV10 failed our check. It missed them by 0.51 eV on average (95% of their mean), mostly binding too strongly, and changes between like cases by 0.30 eV (326%). The other methods' errors in the energies were 83% in rev-vdW-DF2, 78% in RPBE-D3, 101% in HSE06-D3 and 93% in ωB97M-V. All but one of those cases set a powder against the best site of a small patch of glass, which has deep hollows and strained Si. They leave out additions across a Si–O bond, by a rule made after the first results. On quartz, the one crystal, r²SCAN+rVV10's error was 5%. None of those adsorbates had I. In 76 adsorptions of molecules on silicon and, less often, its oxide and nitride, mostly weak ones, the mean differences from our values corrected to CCSD(T) were 8% (0.05 eV) for r²SCAN+rVV10, 10% for rev-vdW-DF2, 12% for ωB97M-V, 15% for RPBE-D3 and 17% for HSE06-D3. In 70 random cases, two searches that were at least as thorough as this one differed by over 0.05 eV in five (by up to 1.2 eV, or about 50%), and in a sixth only one of them found a minimum with the molecule whole. So a lower structure is missed in a few per cent or more. In 25 cases, 1.3 to 2 times the area moved the energy by 0.02 eV on average (1%), and 0.19 at most. In 27 cases on nine crystalline faces, a slab half as thick again moved it by 0.01 eV on average (1%) and 0.08 at most, but on rutile TiO₂(110) the thickness moved it by up to 0.3 eV (12%). ", "notes": ["This is one patch of 1.5 nm² of one glass, whose sites differ from each other and from other patches'. It has strained small rings, and hollows about 5 Å deep.", "The energies here count from a higher, metastable form."], "adsorption_energy_eV": {"r²SCAN+rVV10": -0.75, "rev-vdW-DF2": -0.73, "RPBE-D3": -0.78, "HSE06-D3": -0.89, "ωB97M-V": -0.76}, "agreement": "The 5 functionals agree on the sign. They span 0.16 eV, or 21% of r²SCAN+rVV10's value.", "log10_of_the_desorption_rate_per_s": {"about": "Only an estimate, which takes the binding energy for the barrier. Its prefactor of 1e16 per second is assumed, and could be off by two or three powers of ten. Each 0.1 eV of error in the energy is about another, and r²SCAN+rVV10 mostly binds too strongly, so the true rate is probably higher, and may lie outside the range. A reaction may come first.", "150 °C": {"r²SCAN+rVV10": 7, "range_over_the_functionals": [5, 7]}, "300 °C": {"r²SCAN+rVV10": 9, "range_over_the_functionals": [8, 10]}}, "in_r²SCAN+rVV10": {"geometry": {"about": "A bond here is a distance within 0.4 Å of the sum of two covalent radii, or 0.3 Å with H.", "binding": "No atom of it is within bonding distance of the surface. It accepts 2 hydrogen bonds.", "hydrogen_bonds_ang": [{"surface O–H···I": 2.7}, {"surface O–H···I": 2.81}], "height_of_its_lowest_C_over_the_outermost_O_ang": -1.24, "its_most_changed_bonds_free_and_adsorbed_ang": {"I–C": [[2.167, 2.192]], "C–C": [[1.508, 1.504]], "C–H": [[1.094, 1.096], [1.089, 1.09], [1.089, 1.089], [1.086, 1.086]]}, "largest_move_in_the_slab_but_for_H_ang": {"O": 0.15}, "shortest_distance_to_its_periodic_images_ang": 9.05}, "parts_of_the_energy_eV": {"straining_the_slab": 0.11, "straining_the_adsorbate": 0.01, "joining_the_two_in_those_shapes": -0.87}, "rVV10's_term_within_the_whole_eV": -0.34, "bader_charges_e": {"net_on_the_adsorbate's_atoms": 0.07, "at_its_closest_bonds_before_and_after": {"surface H (which had bonds to 1 O)": [0.62, 0.61], "adsorbate I (which had bonds to 1 C)": [-0.04, -0.08]}}, "dipole_of_the_free_adsorbate_debye": 2.11, "shift_of_the_vacuum_level_on_adsorption_eV": 0.37, "other_relaxed_structures": [{"binding": "No atom of it is within bonding distance of the surface. It accepts 1 hydrogen bond.", "energy_from_the_same_zero_eV": -0.72}, {"binding": "No atom of it is within bonding distance of the surface, and it has no ordinary hydrogen bond.", "energy_from_the_same_zero_eV": -0.48}], "structure": {"about": "In Å, from the slab's nearest atom, with z along the outward normal.", "cell_ang": [[12.048, 0.0, 0.0], [-0.184, 12.041, 0.0], [0.0, 0.0, 32.0]], "adsorbate": ["C -1.80 3.95 0.09", "C -2.40 2.58 -0.01", "I -4.22 2.39 1.21", "H -0.91 3.96 -0.55", "H -1.48 4.19 1.10", "H -2.47 4.73 -0.27", "H -1.77 1.80 0.40", "H -2.74 2.32 -1.00"], "nearest_atoms_of_the_slab": ["O 0.00 0.00 0.00", "O -4.28 1.20 -2.73", "O -4.27 6.46 -1.24", "O -4.53 3.86 -2.31", "H -6.36 4.02 0.96", "O 0.89 2.03 -1.42", "H -6.19 0.42 0.86", "O 0.99 2.05 1.23", "H 1.30 2.97 1.14", "Si 1.15 1.13 -0.06", "Si -4.94 2.59 -3.28", "O 1.71 5.32 -1.78", "Si -5.06 5.41 -2.21", "O 2.15 4.34 0.66", "O 0.87 6.62 0.43", "Si 2.02 5.71 -0.22", "O -2.10 6.31 -3.36", "O -3.28 -1.13 -1.67", "Si -4.22 -0.44 -2.80", "O -7.12 0.18 0.91", "O -7.14 4.58 0.87", "Si -0.09 -1.50 -0.56"]}}, "orbital_levels_from_the_vacuum_eV": {"about": "A thin slab's edges differ from a thick crystal's, and may be those of either face. An empty level within 1.2 eV of the vacuum is left out.", "r²SCAN+rVV10": {"clean_slab_over_the_whole_zone": {"highest_filled": -8.15, "lowest_empty": -1.94}, "free_adsorbate": {"highest_filled": -6.31, "lowest_empty": -1.49}, "with_the_adsorbate_on_the_mesh": {"highest_filled": -7.39, "lowest_empty": -2.55, "shares_of_those_on_the_adsorbate": [0.9, 0.8]}}, "HSE06": {"clean_slab_over_the_whole_zone": {"highest_filled": -9.09, "lowest_empty": -1.75}, "free_adsorbate": {"highest_filled": -6.82, "lowest_empty": -1.26}, "with_the_adsorbate_on_the_mesh": {"highest_filled": -7.85, "lowest_empty": -2.16, "shares_of_those_on_the_adsorbate": [0.91, 0.74]}}}, "runs_below": "They are those on the slab with its adsorbate, and any that ran out of memory. The references' had like inputs, and are left out with their warnings. The first steps were stopped after six on purpose, which the DFT code can call a failure.", "run_times": ["search for poses with the learned potential PET-MAD-S 1.6.0 and D3 (109 atoms): 1,515 s on 16 vCPUs (AMD EPYC).", "r²SCAN+rVV10 first steps from several poses in the DFT code, 3 runs (109 atoms): 255 to 489 s each on 8 vCPUs (AMD EPYC).", "r²SCAN+rVV10 relaxation, 5 runs (109 atoms): 92 to 271 s each on 8 vCPUs (AMD EPYC).", "r²SCAN+rVV10 single point, 3 runs (109 atoms): 112 to 182 s each on 8 vCPUs (AMD EPYC).", "rev-vdW-DF2 and RPBE single points (109 atoms): 44 s on 8 vCPUs (AMD EPYC).", "HSE06 single point (109 atoms): 15 s on one H100.", "ωB97M-V single point (109 atoms): 22 s on one H200."]}